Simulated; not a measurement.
{"formula": "Cs2NaCoF6", "space_group": "C2/m", "property": "effective masses", "method": {"name": "HSE06 without phonons, as the bare bands' conductivity masses, averaged over each edge's carriers at 300 K", "program": "dft", "known_error": "Our tests don't cover masses that fail their checks, or that are from a gap under 0.1 eV."}, "notes": ["The remaining notes are on the crystal's structure and ground state.", "In our tests on five chlorides and bromides, the gap in r²SCAN with a U was up to 1.5 eV too narrow. We have tested no fluoride, whose gap may be several eV too narrow.", "r²SCAN+U can choose the wrong magnetic order, or give one to a crystal that really has none.", "With a U, an order of the d orbitals can distort a crystal far more than it really does."], "caution": "The crystal's structure or ground state is in some doubt; see the notes after the results.", "values": {"electron_mass_mₑ": null, "hole_mass_mₑ": null}, "structure": {"cell": {"a": 10.818, "b": 6.238, "c": 10.681, "beta": 109.72}, "sites": [["Cs", "4i", 0.1302, 0, 0.3827], ["Cs", "4i", 0.2813, 0, 0.8483], ["Na", "4i", 0.4054, 0, 0.2113], ["Co", "2a", 0, 0, 0], ["Co", "2d", 0, 0.5, 0.5], ["F", "4i", 0.1863, 0, 0.1095], ["F", "4i", 0.3947, 0, 0.6165], ["F", "8j", 0.0364, 0.2225, 0.8931], ["F", "8j", 0.1067, 0.2843, 0.6133]], "relaxed_in": "r²SCAN+U (U = 2.3 eV on Co)", "starting_structure": "a calculated one from the Materials Project"}, "ground_state": {"method": "r²SCAN+U", "program": "dft", "energy_above_hull_meV_per_atom": 0, "magnetic_order": "antiferromagnetic", "kind_of_order_is_decided_in_this_method": false}, "notes_on_the_results": {"notes": ["The electrons' masses in HSE06 aren't settled, since the electrons settled in different states in two runs of HSE06.", "The holes' masses in HSE06 aren't settled, since the electrons settled in different states in two runs of HSE06.", "The remaining notes are on the crystal's structure and ground state.", "The crystal's structure is within 0.1 Å of space group R-3m.", "The crystal's relaxation began in space group R-3m with 20 atoms in the primitive cell, and didn't keep that symmetry.", "The magnetic order is undecided, since the lowest states are too close to rank with confidence."]}, "run_times": {"this_property": ["HSE06 single point with band energies, 18 runs (40 atoms, 12 k-points, spin-polarised): from 8.8 min (bands at 7 k-points) to 18 min (bands at 8 k-points) on 32 vCPUs, summing to 3.5 h."]}}